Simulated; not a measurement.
{"formula": "CsTl2IF2", "space_group": "P2_1/m", "property": "effective masses", "method": {"name": "r²SCAN+rVV10 without spin–orbit coupling or phonons, as the bare bands' conductivity masses, averaged over each edge's carriers at 300 K", "program": "The DFT code and BoltzTraP2 26.3.1", "known_error": "Without spin–orbit coupling, masses in compounds of Tl, Pb, Bi, Po or At can be far off, and in our tests on two lead chalcogenides were about four times the measured ones or more."}, "notes": ["A carrier's mass is the harmonic mean over directions.", "The distance to the next band is the least at one k-point, among the states within 0.1 eV of the edge.", "Spin–orbit coupling on its heavy atoms can change the masses markedly.", "Coordinates of k are in the reciprocal axes of the conventional cell.", "The remaining notes are on the crystal's structure and ground state.", "Without spin–orbit coupling, the gap in r²SCAN+rVV10 of a halide of Tl or Pb is typically about 10% too narrow.", "With spin–orbit coupling a gap in r²SCAN+rVV10 is usually too narrow, so it needn't be nearer the real one than the gap without."], "values": {"electron_mass_mₑ": 0.78, "electron_masses_by_direction_mₑ": {"normal to the ab plane": 0.42, "along a": 1.2, "along b": 1.6}, "electron_density_of_states_mass_mₑ": 2.4, "effective_density_of_conduction_states_at_300_K_per_cm3": 9.2e+19, "conduction_bottom_at": "near k = (0.21, 0.31, −0.42)", "distance_to_the_next_conduction_band_eV": 0.0, "hole_mass_mₑ": 1.6, "hole_masses_by_direction_mₑ": {"at 6° from the normal to the ab plane": 0.76, "at 6° from a": 3.0, "along b": 4.2}, "hole_density_of_states_mass_mₑ": 1.9, "effective_density_of_valence_states_at_300_K_per_cm3": 6.7e+19, "valence_top_at": "zone-boundary point k = (0.5, 0, −0.5)", "distance_to_the_next_valence_band_eV": 0.11}, "structure": {"cell": {"a": 7.294, "b": 6.602, "c": 7.65, "beta": 100.42}, "sites": [["Cs", "2e", 0.158, 0.25, 0.4616], ["Tl", "2e", 0.0948, 0.25, 0.9686], ["Tl", "2e", 0.6003, 0.25, 0.1743], ["I", "2e", 0.6633, 0.25, 0.7292], ["F", "4f", 0.1447, 0.5153, 0.7611]], "relaxed_in": "r²SCAN+rVV10", "starting_structure": "a calculated one from the Alexandria database"}, "ground_state": {"method": "r²SCAN+rVV10", "program": "dft", "energy_above_hull_meV_per_atom": 16, "magnetic_order": "none"}, "run_times": {"this_property": ["r²SCAN+rVV10 single point with band energies, 6 runs (12 atoms, 24 k-points): from 9 s (bands at 53 k-points) to 16 s (bands at 320 k-points) on 16 vCPUs, summing to 75 s.", "r²SCAN+rVV10 single point with band energies (12 atoms, 24 k-points, bands at 1 k-point): 12 s on 4 vCPUs (Intel Xeon).", "BoltzTraP2, band interpolation and Boltzmann transport (12 atoms, 7 bands, 817 irreducible k-points): 27 s on 4 vCPUs (Intel Xeon).", "Together these used 23 vCPU-minutes."]}}